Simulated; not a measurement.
{"formula": "ZnSb", "space_group": "Pbca", "property": "infrared spectrum", "method": {"name": "r²SCAN, from the harmonic vibrations at Γ and the Born charges", "program": "dft", "known_error": "In our tests of r²SCAN on 200 measured infrared and Raman lines of 41 crystals, half of the frequencies were within 1.6% and nine in ten within 7%, soft ones worst, but no intensity was compared with a measurement."}, "notes": ["By symmetry, the optical modes are 6Ag + 6B1g + 6B2g + 6B3g, seen in Raman spectra alone; 5B1u + 5B2u + 5B3u, seen in infrared spectra alone; and 6Au, seen in neither.", "The lines are at their harmonic, transverse frequencies. Stability away from Γ wasn't calculated. Intensities are areas, averaged over directions and for a mole of the formula as it's written. A relative one has the largest as 100, and is null where symmetry forbids the line. Brackets give the direction of the field that is absorbed. Only the main shares of the kinetic energy are given.", "The values leave out spin–orbit coupling."], "caution": "The crystal's structure or ground state is in some doubt; see the notes after the results.", "values": {"infrared_active_lines": 15, "strongest_line_cm-1": 191, "its_intensity_km_per_mol": 79.8, "total_intensity_km_per_mol": 306, "highest_polar_longitudinal_frequency_cm-1": 202, "lines": [{"frequency_cm-1": 43, "symmetry": "Au", "relative_intensity": null, "raman_active": false, "kinetic_energy": "Sb 62%, Zn 38%"}, {"frequency_cm-1": 48, "symmetry": "B2u (∥ b)", "relative_intensity": 4, "raman_active": false, "kinetic_energy": "Zn 62%, Sb 38%"}, {"frequency_cm-1": 54, "symmetry": "Au", "relative_intensity": null, "raman_active": false, "kinetic_energy": "Sb 57%, Zn 43%"}, {"frequency_cm-1": 57, "symmetry": "B2g", "relative_intensity": null, "raman_active": true, "kinetic_energy": "Zn 51%, Sb 49%"}, {"frequency_cm-1": 62, "symmetry": "B1u (∥ c)", "relative_intensity": 4, "raman_active": false, "kinetic_energy": "Sb 64%, Zn 36%"}, {"frequency_cm-1": 63, "symmetry": "Ag", "relative_intensity": null, "raman_active": true, "kinetic_energy": "Zn 51%, Sb 49%"}, {"frequency_cm-1": 64, "symmetry": "B1u (∥ c)", "relative_intensity": 2, "raman_active": false, "kinetic_energy": "Zn 56%, Sb 44%"}, {"frequency_cm-1": 67, "symmetry": "B2u (∥ b)", "relative_intensity": 1, "raman_active": false, "kinetic_energy": "Sb 69%, Zn 31%"}, {"frequency_cm-1": 69, "symmetry": "Au", "relative_intensity": null, "raman_active": false, "kinetic_energy": "Sb 65%, Zn 35%"}, {"frequency_cm-1": 69, "symmetry": "B3u (∥ a)", "relative_intensity": 6, "raman_active": false, "kinetic_energy": "Sb 80%, Zn 20%"}, {"frequency_cm-1": 71, "symmetry": "B1g", "relative_intensity": null, "raman_active": true, "kinetic_energy": "Zn 51%, Sb 49%"}, {"frequency_cm-1": 71, "symmetry": "B3u (∥ a)", "relative_intensity": 0, "raman_active": false, "kinetic_energy": "Zn 80%, Sb 20%"}, {"frequency_cm-1": 83, "symmetry": "Ag", "relative_intensity": null, "raman_active": true, "kinetic_energy": "Zn 83%, Sb 17%", "motion": "stretches Zn–Sb"}, {"frequency_cm-1": 86, "symmetry": "B3g", "relative_intensity": null, "raman_active": true, "kinetic_energy": "Sb 57%, Zn 43%"}, {"frequency_cm-1": 93, "symmetry": "B1g", "relative_intensity": null, "raman_active": true, "kinetic_energy": "Zn 77%, Sb 23%"}, {"frequency_cm-1": 93, "symmetry": "Ag", "relative_intensity": null, "raman_active": true, "kinetic_energy": "Zn 51%, Sb 49%"}, {"frequency_cm-1": 94, "symmetry": "B3g", "relative_intensity": null, "raman_active": true, "kinetic_energy": "Zn 93%"}, {"frequency_cm-1": 101, "symmetry": "Au", "relative_intensity": null, "raman_active": false, "kinetic_energy": "Zn 75%, Sb 25%"}, {"frequency_cm-1": 106, "symmetry": "B2g", "relative_intensity": null, "raman_active": true, "kinetic_energy": "Zn 86%", "motion": "stretches Zn–Sb"}, {"frequency_cm-1": 117, "symmetry": "B2u (∥ b)", "relative_intensity": 9, "raman_active": false, "kinetic_energy": "Zn 51%, Sb 49%"}, {"frequency_cm-1": 120, "symmetry": "B3g", "relative_intensity": null, "raman_active": true, "kinetic_energy": "Sb 73%, Zn 27%"}, {"frequency_cm-1": 128, "symmetry": "B1u (∥ c)", "relative_intensity": 35, "raman_active": false, "kinetic_energy": "Sb 64%, Zn 36%", "motion": "stretches Zn–Sb"}, {"frequency_cm-1": 128, "symmetry": "B3u (∥ a)", "relative_intensity": 31, "raman_active": false, "kinetic_energy": "Sb 60%, Zn 40%"}, {"frequency_cm-1": 130, "symmetry": "B2g", "relative_intensity": null, "raman_active": true, "kinetic_energy": "Sb 90%"}, {"frequency_cm-1": 131, "symmetry": "B1g", "relative_intensity": null, "raman_active": true, "kinetic_energy": "Sb 78%, Zn 22%"}, {"frequency_cm-1": 147, "symmetry": "B2u (∥ b)", "relative_intensity": 0, "raman_active": false, "kinetic_energy": "Zn 56%, Sb 44%", "motion": "stretches Zn–Sb"}, {"frequency_cm-1": 147, "symmetry": "B1u (∥ c)", "relative_intensity": 34, "raman_active": false, "kinetic_energy": "Zn 69%, Sb 31%", "motion": "stretches Zn–Sb"}, {"frequency_cm-1": 154, "symmetry": "B2g", "relative_intensity": null, "raman_active": true, "kinetic_energy": "Zn 94%"}, {"frequency_cm-1": 160, "symmetry": "Au", "relative_intensity": null, "raman_active": false, "kinetic_energy": "Sb 50%, Zn 50%", "motion": "stretches Zn–Sb"}, {"frequency_cm-1": 162, "symmetry": "B3u (∥ a)", "relative_intensity": 53, "raman_active": false, "kinetic_energy": "Zn 54%, Sb 46%", "motion": "stretches Zn–Sb"}, {"frequency_cm-1": 164, "symmetry": "B3g", "relative_intensity": null, "raman_active": true, "kinetic_energy": "Zn 74%, Sb 26%"}, {"frequency_cm-1": 169, "symmetry": "B1g", "relative_intensity": null, "raman_active": true, "kinetic_energy": "Sb 56%, Zn 44%", "motion": "stretches Sb–Sb and Zn–Sb"}, {"frequency_cm-1": 171, "symmetry": "Ag", "relative_intensity": null, "raman_active": true, "kinetic_energy": "Sb 51%, Zn 49%", "motion": "stretches Zn–Sb"}, {"frequency_cm-1": 174, "symmetry": "B3g", "relative_intensity": null, "raman_active": true, "kinetic_energy": "Sb 86%", "motion": "stretches Sb–Sb and Zn–Sb"}, {"frequency_cm-1": 176, "symmetry": "Ag", "relative_intensity": null, "raman_active": true, "kinetic_energy": "Sb 90%", "motion": "stretches Sb–Sb"}, {"frequency_cm-1": 179, "symmetry": "B3u (∥ a)", "relative_intensity": 41, "raman_active": false, "kinetic_energy": "Zn 71%, Sb 29%", "motion": "stretches Zn–Sb"}, {"frequency_cm-1": 180, "symmetry": "B2g", "relative_intensity": null, "raman_active": true, "kinetic_energy": "Sb 96%", "motion": "stretches Sb–Sb"}, {"frequency_cm-1": 181, "symmetry": "B1g", "relative_intensity": null, "raman_active": true, "kinetic_energy": "Zn 64%, Sb 36%", "motion": "stretches Zn–Sb"}, {"frequency_cm-1": 183, "symmetry": "B1u (∥ c)", "relative_intensity": 62, "raman_active": false, "kinetic_energy": "Zn 68%, Sb 32%", "motion": "stretches Zn–Sb"}, {"frequency_cm-1": 186, "symmetry": "B1g", "relative_intensity": null, "raman_active": true, "kinetic_energy": "Sb 58%, Zn 42%"}, {"frequency_cm-1": 191, "symmetry": "B2u (∥ b)", "relative_intensity": 100, "raman_active": false, "kinetic_energy": "Zn 66%, Sb 34%", "motion": "stretches Zn–Sb"}, {"frequency_cm-1": 191, "symmetry": "B3g", "relative_intensity": null, "raman_active": true, "kinetic_energy": "Sb 51%, Zn 49%", "motion": "stretches Zn–Sb"}, {"frequency_cm-1": 192, "symmetry": "Au", "relative_intensity": null, "raman_active": false, "kinetic_energy": "Zn 59%, Sb 41%", "motion": "stretches Zn–Sb"}, {"frequency_cm-1": 196, "symmetry": "B2g", "relative_intensity": null, "raman_active": true, "kinetic_energy": "Zn 55%, Sb 45%", "motion": "stretches Zn–Sb"}, {"frequency_cm-1": 196, "symmetry": "Ag", "relative_intensity": null, "raman_active": true, "kinetic_energy": "Zn 56%, Sb 44%", "motion": "stretches Zn–Sb"}]}, "structure": {"cell": {"a": 6.218, "b": 7.732, "c": 8.136}, "sites": [["Zn", "8c", 0.0366, 0.1041, 0.1267], ["Sb", "8c", 0.1416, 0.5832, 0.8913]], "relaxed_in": "r²SCAN", "starting_structure": "a measured one from the Crystallography Open Database"}, "ground_state": {"method": "r²SCAN", "program": "dft", "energy_above_hull_meV_per_atom": 1, "magnetic_order": "none"}, "notes_on_the_results": {"notes": ["Only a few kinds of bond are examined in naming a mode's motion, so it may also stretch others. The measured lines, matched by symmetry and order, are as quoted by Jund et al. (arXiv:1207.1670).", "The Born charges, as means over directions and each element's atoms, are 2.02 for Zn and −2.02 for Sb. A line's dipole needn't follow from the mean Born charges, since their principal values run from 1.39 to 2.39 for Zn and from −2.70 to −0.90 for Sb.", "The remaining notes are on the crystal's structure and ground state.", "In r²SCAN, a gap as narrow as this crystal's is often half the real one, or less."]}, "run_times": {"this_property": ["r²SCAN DFPT Γ-point phonons, permittivity and Born charges with their ground state (16 atoms, 96 k-points, 8×8×8 k-mesh for the density and further k-points of its own for the field's response): 6.2 min on 16 vCPUs (AMD EPYC)."]}}